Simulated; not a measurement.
{"formula": "W2Cr4Al3C3", "space_group": "C2/c", "property": "Bader charges", "method": {"name": "r²SCAN, with Bader's analysis of the density", "program": "our DFT code", "known_error": "In our tests on over 100 crystals, our DFT code's and VASP's mean charges of an element differed by 0.01 e in the median, and by about 0.3 e at most, in perchlorates, where our DFT code's match a calculation with all the electrons."}, "notes": ["A Bader charge is not an oxidation state: in a salt it's usually smaller, and in an alloy it also counts how the atoms share the space.", "Our own script averages the atoms' charges, and gives any maximum of the density on a bond between two like atoms of a non-metal or metalloid to those atoms.", "Electrons between the atoms, as in an electride, count as an atom's unless the density has a maximum there.", "The values leave out spin–orbit coupling.", "The remaining notes are on the crystal's structure and ground state.", "r²SCAN puts the magnetic metals Cr, Fe and Co too low in energy beside many of their compounds, so one that has been made can seem unstable, most of all where that element is among its competing phases.", "r²SCAN can give a metal moments that are too large, or that the real one lacks, and can choose the wrong order."], "structure": {"cell": {"a": 8.769, "b": 5.076, "c": 13.187, "beta": 102.78}, "sites": [["W", "8f", 0.0527, 0.0875, 0.9066], ["Cr", "8f", 0.1113, 0.4124, 0.0852], ["Cr", "8f", 0.2197, 0.4105, 0.4146], ["Al", "4e", 0, 0.5447, 0.25], ["Al", "8f", 0.1835, 0.0983, 0.2499], ["C", "4c", 0.25, 0.25, 0], ["C", "8f", 0.0851, 0.2521, 0.5005]], "relaxed_in": "r²SCAN", "starting_structure": "a calculated one from the Open Quantum Materials Database"}, "values": {"mean_charges_e": {"W": 0.37, "Cr": 0.59, "Al": 0.53, "C": -1.57}, "mean_basin_volumes_Å3": {"W": 17.0, "Cr": 11.0, "Al": 12.3, "C": 9.4}}, "ground_state": {"method": "r²SCAN", "program": "our DFT code", "energy_above_hull_meV_per_atom": 84, "magnetic_order": "antiferromagnetic"}, "run_times": {"this_property": ["Our DFT code, r²SCAN single point with Bader charges (48 atoms, 150 k-points, spin-polarised): 2.8 min on 16 vCPUs (AMD EPYC)."]}}